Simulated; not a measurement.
{"formula": "Tl2ThTeO6", "space_group": "Fm-3m", "property": "electric field gradients and quadrupole couplings", "method": {"name": "r²SCAN", "program": "dft", "known_error": "In our tests on 74 crystals, 83 quadrupole couplings of various elements lay typically 10% from the measured ones, and within 25% four times in five, though small ones can be far off."}, "notes": ["The gradients are for atoms at rest. Vzz is the tensor's principal value of largest size. A coupling is the size of eQVzz/h, for the isotope's tabulated quadrupole moment Q (Stone, IAEA, INDC(NDS)-0833, 2021).", "Spin–orbit coupling is left out, which can move the gradients at and beside Tl, Th and Te. In our tests it moved some heavy elements' by next to nothing, and Bi's in Bi₂Se₃ by over half.", "The remaining notes are on the crystal's structure and ground state.", "The gap in r²SCAN is typically 20 to 30% too narrow, by our tests."], "values": {"sites": {"Tl": {"Vzz_1e21_V_per_m2": 0.0}, "Th": {"Vzz_1e21_V_per_m2": 0.0}, "Te": {"Vzz_1e21_V_per_m2": 0.0}, "O": {"Vzz_1e21_V_per_m2": 10.6, "asymmetry": 0.0, "Vzz_axis": "along ⟨100⟩ (towards a neighbouring Te)", "isotope": "17O", "quadrupole_coupling_size_MHz": 6.57, "highest_NQR_line_MHz": 1.97}}}, "structure": {"cell": {"a": 8.509}, "sites": [["Tl", "8c", 0.25, 0.25, 0.25], ["Th", "4a", 0, 0, 0], ["Te", "4b", 0.5, 0.5, 0.5], ["O", "24e", 0.2719, 0, 0]], "relaxed_in": "r²SCAN", "starting_structure": "a calculated one from the Alexandria database"}, "ground_state": {"method": "r²SCAN", "program": "dft", "energy_above_hull_meV_per_atom": 31, "magnetic_order": "none"}, "notes_on_the_results": {"notes": ["Among the atoms of O, Vzz lies along 3 different directions.", "By Löwdin's projections, O's p orbital along the axis of Vzz holds 1.47 electrons, and the two across it 1.76 each on average. These counts move charge from anions to cations, so they compare only between sites with like neighbours, and to about 0.03 electron. In our tests such counts followed large changes of a gradient, but not always those of about 10%."]}, "run_times": {"this_property": ["r²SCAN single point with electric field gradients (10 atoms, 6×6×6 k-mesh): 12 s on 4 vCPUs (Intel Xeon).", "r²SCAN single point (10 atoms, 6×6×6 k-mesh): 11 s on 4 vCPUs (Intel Xeon).", "Together these used 92 vCPU-seconds."]}}